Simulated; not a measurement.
{"formula": "FrMnAlF6", "space_group": "Imma", "property": "relaxed structure and formation energy", "method": {"name": "r²SCAN+U (U = 1.7 eV on Mn)", "program": "dft", "known_error": "On oxides and halides with a U in our tests, it missed measured formation enthalpies by 0.03 eV per atom and volumes by 1% on average."}, "notes": ["DFT took every step of the relaxation. No distortion of lower symmetry was looked for, except any that an order of spins or orbitals brings, so the crystal may be unstable against one.", "The values with spin–orbit coupling rest on a further run, with no atom moved and the spins started along c. All the others leave it out.", "The hull is built from a list of measured and predicted phases of these elements, in the same method. Most of those were relaxed by a learned potential and then loosely by DFT, which in a few left the potential's cell as it was.", "The energies of the metals with a U, and of O₂, F₂ and Cl₂, each have a shift that is fitted to measured formation enthalpies.", "In our tests on fluorides of Cr and Co, the method favoured the metal's higher valence by about 0.2 eV per metal atom, which bears on the energy above the hull.", "A label such as F1 counts that element's sites, in the structure's order.", "Our list of phases has no other structure of this formula, so none was compared.", "Nearly all the compounds of Fr from which the hull is built are copies of like elements' compounds, so a missing competing phase is likelier than usual.", "Francium has no stable isotope, so this crystal is radioactive.", "In our tests on five chlorides and bromides, the gap in r²SCAN with a U was up to 1.5 eV too narrow. We have tested no fluoride, whose gap may be several eV too narrow.", "r²SCAN+U can choose the wrong magnetic order, or give one to a crystal that really has none."], "structure": {"cell": {"a": 7.165, "b": 7.511, "c": 10.328}, "sites": [["Fr", "4e", 0, 0.25, 0.6152], ["Mn", "4a", 0, 0, 0], ["Al", "4c", 0.25, 0.25, 0.25], ["F", "4e", 0, 0.25, 0.2865], ["F", "4e", 0, 0.25, 0.9139], ["F", "16j", 0.2175, 0.0806, 0.1293]], "relaxed_in": "r²SCAN+U (U = 1.7 eV on Mn)", "before_relaxation": {"source": "a guess, made by putting other elements into another crystal's structure, with its cell estimated from like compounds, by learned potentials and a fit to DFT's volumes", "space_group": "Imma", "cell": {"a": 7.179, "b": 7.516, "c": 10.341}, "sites": [["Fr", "4e", 0, 0.25, 0.616], ["Mn", "4a", 0, 0, 0], ["Al", "4c", 0.25, 0.25, 0.25], ["F", "4e", 0, 0.25, 0.2855], ["F", "4e", 0, 0.25, 0.9111], ["F", "16j", 0.2198, 0.0795, 0.128]]}}, "values": {"formation_energy_eV_per_atom": -3.449, "energy_above_hull_meV_per_atom": 0, "band_gap_eV": 4.32, "gap_is_direct": false, "least_direct_gap_eV": 4.38, "density_g_per_cm3": 5.01, "volume_Å3_per_atom": 15.44, "magnetic_order": "antiferromagnetic", "kind_of_order_is_decided_in_this_method": true, "net_moment_μB_per_formula_unit": 0.0, "formation_energy_with_spin_orbit_eV_per_atom": -3.448, "band_gap_with_spin_orbit_eV": 4.33, "dimensions_of_bonding": 3, "is_polar": false, "nearest_neighbours_Å": {"Al–F": 1.8, "Mn–F": 2.08, "Fr–F": 3.08}, "neighbours": {"Fr": "12 F at 3.08 to 3.60 Å [6 more F at 3.89 to 3.94 Å]", "Mn": "6 F (2 at 2.08 and 4 at 2.14 Å) [MnF₆ octahedron, angles 87 to 93°]", "Al": "6 F (4 at 1.80 and 2 at 1.83 Å) [AlF₆ octahedron]", "F1": "2 Al at 1.83 Å (156° apart) and 1 Fr at 3.39 Å", "F2": "2 Mn at 2.08 Å (129° apart) and 3 Fr (1 at 3.08 and 2 at 3.60 Å)", "F3": "1 Al at 1.80 Å, 1 Mn at 2.14 Å (Al–F–Mn 137°) and 2 Fr at 3.21 and 3.48 Å"}, "shortest_distances_of_other_pairs_Å": {"Al–Al": 3.58, "Mn–Al": 3.66, "Mn–Mn": 3.76}, "lowest_mixture_of_other_formulas": [{"formula": "FrAlF4", "space_group": "Pnma", "share_of_atoms": 0.667, "formation_energy_eV_per_atom": -3.636, "structure_is_by_analogy": true}, {"formula": "MnF2", "space_group": "P4_2/mnm", "share_of_atoms": 0.333, "formation_energy_eV_per_atom": -2.953, "structure_is_from": "the Materials Project"}], "energy_above_that_mixture_meV_per_atom": -41}, "notes_on_the_results": {"notes": ["Through its 6 F, Mn shares corners with 2 Mn (Mn–F–Mn 129°) and 4 Al. Through its 6 F, Al shares corners with 4 Mn and 2 Al (Al–F–Al 156°). That count leaves out Fr.", "The formation energy is relative to bcc Fr (a calculated form, as the solid has never been made), Mn's fitted energy, fcc Al and F₂'s fitted energy.", "The relaxed crystal is itself among the listed phases, one built by analogy with a form of CsMnAlF₆.", "Occupations of the d shells' natural orbitals, out of 1 for each spin, with U = 1.7 eV on Mn: Mn, majority 1.00 × 4, 0.99 and minority 0.08, 0.06, 0.03, 0.02 × 2.", "The band gap is indirect, from the zone-boundary point k = (0, 0.5, 0.5) to Γ. The least direct gap lies at Γ. Here k is in the reciprocal axes of the conventional cell."]}, "run_times": {"relaxation_and_ground_state": ["r²SCAN+U single point, 5 runs (18 atoms, spin-polarised): from 45 s (45 k-points, light settings) to 81 s (45 k-points) on 4 vCPUs (Intel Xeon), summing to 4.8 min.", "r²SCAN+U single point, 7 runs (spin-polarised): from 14 s (36 atoms, 24 k-points, light settings) to 43 s (18 atoms, 144 k-points) on 16 vCPUs, summing to 3.7 min.", "r²SCAN+U relaxation (18 atoms, 45 k-points, spin-polarised, 7 steps): 96 s on 16 vCPUs (Intel Xeon).", "r²SCAN+U single point with band energies, 3 runs (18 atoms, spin-polarised): from 16 s (3×3×3 k-mesh, bands at 13 k-points) to 55 s (144 k-points, bands at 79 k-points) on 16 vCPUs (Intel Xeon), summing to 1.7 min.", "r²SCAN+U+SOC single point with band energies (18 atoms, 3×3×3 k-mesh, bands at 13 k-points): 2.2 min on 16 vCPUs (Intel Xeon).", "Together these used 2.8 vCPU-hours."]}}